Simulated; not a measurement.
{"step": "Si2H6* → 2 SiH3*", "covered_by": "acac*, 3 in the cell, or 1.7 a nm²", "abbreviations": {"acac": "acetylacetonate, C5H7O2"}, "face": "Rh(211)", "about": "Part of a network of reactions for the thermal atomic layer deposition of Rh on itself. The slab was cut from the crystal at rev-vdW-DF2's lattice (a = 3.811 Å), and is 8.4 Å thick, with its lowest 50% of atoms held. It has (111) terraces three atoms wide, between (100) steps. In rev-vdW-DF2's tests of this slab with Cl, CO and an adatom, a finer k-mesh than the energies' moved an energy of adsorption by up to 0.02 eV (1.3%), a wider cell (where the site was the same) by 0.006 eV (0.4%), and more held layers by 0.03 eV (1.7%), where the percentages are of those energies' mean size. The clean slab has no moment in rev-vdW-DF2, but r²SCAN+rVV10 has a magnetic state that is 2 meV an atom lower, which isn't used.", "method": "Plane-wave PAW DFT in our DFT code. rev-vdW-DF2 made the structures and vibrations, from starts that learned potentials proposed, and r²SCAN+rVV10, optB88-vdW and RPBE are single points on those structures. optB88-vdW is close kin to rev-vdW-DF2, so their agreement shows little. RPBE has no dispersion, so it binds large fragments too weakly, to the slab and to each other. A star marks what is adsorbed. Energies are electronic, with no zero-point energy unless they say so. PET-MAD ran with D3 dispersion. The slab is Rh120, with its lowest 60 atoms held, in a cell of 1.78 nm² by 27.5 Å, with a dipole correction. Its k-mesh is 2×2 shifted for structures and 2×2 shifted for energies, which are extrapolated from a Gaussian smearing of 0.2 eV. Each energy had a search for lower electronic states. rev-vdW-DF2's also tested for a magnet, and the other methods have spin only where it found one. In a bond or a structure the slab's atoms are marked (s) and the layer's (l), and z is from the slab's highest atom under the layer alone. Atoms count as bonded within 1.22 times the sum of their covalent radii plus 0.1 Å, and hollows of different stacking aren't told apart. Wavenumbers are with the slab held still, so by the reduced mass the stretch of a bond to one of its atoms is too low, by up to about half where that atom is much the lighter. The layer is held still too, so the stretch of a heavy atom's bond to one of its light atoms can be several times too low. The layer's copies are spectators, and whatever the equation names is added to them. Every structure has that same count, which stay whole on the slab but are arranged anew, and its energy is taken against the layer alone, as its own search arranged it, which needn't be the lowest way. What is added can squeeze the spectators into the rest of a small cell, which can cost more than on a wide face at this coverage. Only a metal atom that is added, bare or in a complex, may bond to spectators, and not if one of its ligands is their like. Any other bond to one counts as another species, and so as another step. Whether such a layer would form, or last at a process's temperature, isn't tested here. Each reactant and product is at its lowest found, in a cell of its own with the whole layer. But Si2H6* was sought by landing the free molecule, so a lower form may lie behind a barrier. A path may pass through such a form, and the values still count from the given one.", "the_layer_alone_in_rev-vdW-DF2": {"copies_by_their_bonds": {"C to 1 Rh (×2); O to 1 Rh (×2)": 2, "C to 1 Rh (×3); O to 1 Rh (×2)": 1}}, "search": "The learned potential PET-MAD began 36 scans and 80 guesses with the bonds half made, and refined the lowest.", "known_errors": ["Against 15 barriers of small molecules on Ru, Rh, Ir and NiAl, derived from measurements (three are those of functionals that match molecular beams, one of them RPBE), the mean absolute error was 0.41 eV (46% of the mean size) in rev-vdW-DF2, 0.50 (55%) in r²SCAN+rVV10, 0.35 (39%) in optB88-vdW and 0.16 (18%) in RPBE. On average rev-vdW-DF2 put the 7 from the gas 0.56 eV (77%) too low, the 5 splittings on the surface 0.29 eV (31%) too low and the 3 recombinations 0.28 eV (22%) too high. In rev-vdW-DF2, 29 differences between them of over 0.2 eV (0.87 on average) were 58% off, and 86% had the right sign. So rev-vdW-DF2 missed our pass mark (0.2 eV and 25%, with differences under 50% off and 85% right in sign). RPBE met it. Trends between faces are barely tested. No measured case had a halogen, a precursor or a large ligand, or was on Mo or a silicide.", "That check is of clean faces. Among spectators only two values were checked, water's binding among O on Ru and CO's barrier to burning among O on Rh (with 0.44 of a layer, against the measured 0.5), and the mean absolute error was 0.18 eV (20% of the mean size) in rev-vdW-DF2, 0.33 (37%) in r²SCAN+rVV10, 0.18 (21%) in optB88-vdW and 0.27 (30%) in RPBE. These are too few for a pass.", "A lower arrangement may exist. A fragment that is no step's reactant has seldom had such a start.", "Of 161 random states and tops on covered faces, a search twice as long from another seed found one lower by over 0.1 eV for 29 (18%), by 1.12 eV at most, and only a higher one for 25. It found one for 1 of the 2 that had none.", "In 14 random cases with no spin in the narrower cells, VASP's r²SCAN+rVV10 gave the saddles' heights over their two ends within 0.008 eV of this program's on average (1.0% of their mean size), and 0.04 eV at worst."], "outcome": "Its barrier is unknown, which doesn't show that the step is slow. The search with the potential found no path from these reactants to these products. That may mean that the layer leaves it no room or reacts with it, or only that the search failed.", "reaction_energy_eV": {"covered": {"rev-vdW-DF2": -4.54, "r²SCAN+rVV10": -5.48, "optB88-vdW": -3.66, "RPBE": -2.64, "range": "2.84 eV, 70% of their mean size (1.82 eV without RPBE)", "signs": "agree"}}, "doubts": ["Some of these results are doubtful; see the notes after them."], "notes_on_the_results": {"doubts": ["On PET-MAD 45 of 56 starts of Si2H6* broke up, so it may split where it reaches the slab, as most of those starts put it in a ready hole in the layer. Its state is only the lowest that stayed whole.", "In rev-vdW-DF2 3 of 4 starts of SiH3* didn't stay as they were. The lowest of those became SiH* + 2 H*, 1.06 eV below the given state, which may be short-lived.", "In rev-vdW-DF2 2 of 3 starts of SiH3* on the clean face didn't stay as they were. The lowest of those became SiH* + 2 H*, 1.29 eV below the given state, which may be short-lived."]}, "run_times": ["a search for a fragment's layers with the learned potential PET-MAD (260 atoms): 11,988 s on 16 vCPUs (AMD EPYC).", "anneals by molecular dynamics, and relaxations with a learned potential, and not DFT (162 atoms): 139 s on one shared H100.", "relaxations with a learned potential, and not DFT (162 atoms): 3 s on one shared H100.", "rev-vdW-DF2 relaxation of a slab in our DFT code, 4 runs (162 atoms): 449 to 1,946 s each on 16 vCPUs (AMD EPYC).", "rev-vdW-DF2 single point on a slab in our DFT code, with a search for lower electronic states (162 atoms): 469 s on 16 vCPUs (AMD EPYC).", "a search for a fragment's poses with the learned potential PET-MAD (128 atoms): 665 s on 16 vCPUs (Intel Xeon).", "a search for a fragment's poses among spectators with the learned potential PET-MAD (170 atoms): 2,104 s on 16 vCPUs (Intel Xeon).", "a search for a step's saddles with the learned potential PET-MAD (170 atoms): 3,313 s on 16 vCPUs (AMD EPYC)."]}